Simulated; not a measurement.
{"material": "amorphous P₁O₂.₁₄N₀.₂₄ on monolayer MoS₂", "family": "amorphous insulators on monolayer channels", "design": {"channel": "MoS2", "host": "P", "guest": null, "share": 0.1, "nitrogen": 0.1}, "what": "one periodic stack of amorphous P₁O₂.₁₄N₀.₂₄ and monolayer MoS₂, with two interfaces", "formula": "Mo12H8N9O83P37S24", "method": "A stack is periodic, with one perfect trigonal prismatic sheet of 12 formula units between the two faces of a film of the insulator. The film was melted and quenched alone by the learned potential PET-MAD, with every mass set to 25 u, and four hydrogens on each face, which extra anions balance (two H₂O in an oxide). Restraints kept it within 21 Å, the anions apart, and each hydrogen on an anion near its face. That potential, with D3's dispersion, laid the sheet on the film and set the stack's height. Then r²SCAN+rVV10 relaxed its atoms for up to about eight steps at Γ, and r²SCAN at one other k-point lined up the sheet and the film's middle by the potentials at their atoms. The insulator's edges are medians over 4 cells of the glass alone, which PET-MAD quenched and r²SCAN relaxed. They are from PBE0 with 1/ε∞ of exact exchange, in one snapshot of PET-MAD's zero-point and 300 K vibrations. The sheet is cut from the 2H crystal, as r²SCAN+rVV10 relaxes that. Its edges are the free sheet's in HSE06, each moved as spin–orbit coupling moves r²SCAN's. The code is our DFT code, but for the crystal, the spin–orbit shifts and the glass's ε∞, which are VASP's.", "check_against_measurements": {"summary": "This method failed its check, against 20 barriers for holes by photoemission on MoS₂ and WS₂ of one or more layers. A change of insulator was 1.31 eV off (root mean square), where 0.5 was allowed and predicting no change gives 1.28. The values were 1.0 eV off, and the worst, one each of TiO₂ and ZnO, 2.5 eV. Three changes of channel on silica were 0.95 eV off, against 0.57. Six conduction edges by internal photoemission were from 0.4 eV too low to 1.4 eV too high. These figures are from before hydrogen was tethered to the anions in the melt. The channel's gap, which the barrier for electrons subtracts, is unchecked, as are the density, the permittivity and the bonds.", "properties": {}}, "caveats": ["The barriers rest on the dipoles of the film's faces, which the potential and the assumed amount of hydrogen set, and the standard errors leave that out. The potential feels no long-range field, and nothing keeps a film unpolarised. So a stack's barriers are for the film's middle, between faces whose own can differ by 2 eV. An insulator that is grown on a sheet may meet it quite differently, and its screening of the sheet's gap isn't included.", "A stack has a gap if r²SCAN gives it over 0.3 eV at its one k-point. The others are averaged in, and the mean is unsound if they are the majority.", "By our own rule, a cell is partly crystallised if its cations' strongest Bragg peak is over half a perfect crystal's. Glassy ones have 0.15 to 0.4 of it, and some lie between.", "The hybrid's gaps of these glasses can miss those of real films by about 2 eV either way. Silica's is 9.9 eV against a measured 8.9 (Afanas'ev and Stesmans, 2000).", "The quick quench leaves defects in some films, such as molecules of water, or silicon with under four anions."], "this_stack": {"electron_barrier_ev": null, "hole_barrier_ev": null, "r2scan_gap_at_one_k_point_ev": 0.042}, "mean_of_all_stacks": {"electron_barrier_ev": null, "hole_barrier_ev": null, "percent_with_a_gap": 43.75}, "partly_crystallised": false, "strongest_bragg_peak_of_the_cations": 0.24, "closest_pair_across_without_hydrogen": {"atoms": "S–O", "angstrom": 2.94}, "hydrogens_on_no_anion": 0, "oxygens_with_two_or_more_hydrogens": 1, "quench_ps": 14.7, "structure_from_learned_potential": {"lattice_angstrom": [[11.0, 0.0, 0.0], [-5.5, 9.526, 0.0], [0.0, 0.0, 27.267]], "sites_fractional": [["Mo", 0.1641, 0.6662, 0.0607], ["S", 0.8317, 0.3335, 0.0029], ["S", 0.8302, 0.3324, 0.1169], ["Mo", 0.3304, 0.9982, 0.0596], ["S", 0.9969, 0.665, 0.0032], ["S", 0.9964, 0.6656, 0.1174], ["Mo", 0.164, 0.165, 0.0602], ["S", 0.8292, 0.8312, 0.0031], ["S", 0.8299, 0.8311, 0.1174], ["Mo", 0.331, 0.4996, 0.0605], ["S", 0.9958, 0.1632, 0.0042], ["S", 0.9971, 0.1655, 0.1173], ["Mo", 0.4967, 0.8317, 0.0605], ["S", 0.1647, 0.5004, 0.0037], ["S", 0.1637, 0.4993, 0.1177], ["Mo", 0.4976, 0.3327, 0.0599], ["S", 0.1626, 0.9981, 0.0029], ["S", 0.1621, 0.9969, 0.1162], ["Mo", 0.6632, 0.665, 0.0604], ["S", 0.3305, 0.3332, 0.0034], ["S", 0.3311, 0.3325, 0.1171], ["Mo", 0.829, 0.9969, 0.0606], ["S", 0.4973, 0.6657, 0.0033], ["S", 0.4973, 0.6662, 0.1177], ["Mo", 0.6643, 0.1655, 0.0594], ["S", 0.3309, 0.8316, 0.0031], ["S", 0.3309, 0.8332, 0.1175], ["Mo", 0.8301, 0.4991, 0.0602], ["S", 0.4971, 0.166, 0.0025], ["S", 0.4985, 0.1661, 0.116], ["Mo", 0.9956, 0.8308, 0.0599], ["S", 0.6639, 0.4993, 0.0031], ["S", 0.6633, 0.4987, 0.1173], ["Mo", 0.9974, 0.3325, 0.0602], ["S", 0.6632, 0.9972, 0.0032], ["S", 0.6629, 0.9994, 0.1174], ["O", 0.427, 0.4327, 0.6302], ["P", 0.238, 0.6276, 0.5672], ["O", 0.6868, 0.483, 0.7108], ["P", 0.0407, 0.3858, 0.6337], ["O", 0.8786, 0.972, 0.8689], ["O", 0.5058, 0.1784, 0.4639], ["O", 0.6086, 0.7953, 0.3444], ["O", 0.548, 0.8878, 0.4906], ["O", 0.7357, 0.3885, 0.84], ["P", 0.9366, 0.1781, 0.3537], ["O", 0.828, 0.1351, 0.8151], ["P", 0.8786, 0.5078, 0.8139], ["O", 0.4482, 0.0315, 0.6304], ["P", 0.6851, 0.2953, 0.5701], ["O", 0.0942, 0.3211, 0.9142], ["P", 0.0284, 0.4266, 0.7446], ["O", 0.0387, 0.1331, 0.358], ["O", 0.6129, 0.725, 0.5861], ["N", 0.2319, 0.0961, 0.8111], ["O", 0.2296, 0.2001, 0.5915], ["O", 0.376, 0.0573, 0.3159], ["O", 0.2905, 0.5171, 0.5534], ["O", 0.7337, 0.8154, 0.5016], ["P", 0.8889, 0.3724, 0.4098], ["P", 0.5026, 0.2137, 0.3193], ["O", 0.9927, 0.0635, 0.7717], ["O", 0.5408, 0.9659, 0.3839], ["O", 0.9577, 0.2562, 0.7389], ["O", 0.5272, 0.7756, 0.7909], ["O", 0.703, 0.2384, 0.6231], ["O", 0.8434, 0.6712, 0.2638], ["P", 0.205, 0.3274, 0.8783], ["O", 0.5718, 0.4458, 0.7963], ["O", 0.41, 0.7161, 0.8757], ["O", 0.5737, 0.7921, 0.7016], ["O", 0.1512, 0.5035, 0.7748], ["N", 0.9033, 0.4545, 0.3632], ["O", 0.2707, 0.127, 0.4281], ["P", 0.5938, 0.2981, 0.4249], ["P", 0.9695, 0.4451, 0.3111], ["O", 0.6186, 0.2035, 0.2902], ["O", 0.779, 0.0526, 0.3443], ["O", 0.3886, 0.6367, 0.2969], ["O", 0.552, 0.2885, 0.5621], ["P", 0.716, 0.923, 0.6845], ["P", 0.6887, 0.5507, 0.7564], ["O", 0.3123, 0.9337, 0.4668], ["P", 0.0469, 0.5975, 0.4812], ["O", 0.7302, 0.2163, 0.5345], ["P", 0.2223, 0.1881, 0.5331], ["O", 0.9035, 0.5879, 0.4969], ["O", 0.3881, 0.9771, 0.751], ["O", 0.6742, 0.6841, 0.7578], ["O", 0.1636, 0.3435, 0.6473], ["O", 0.6004, 0.6258, 0.2827], ["O", 0.4136, 0.5486, 0.7363], ["P", 0.2583, 0.168, 0.6962], ["O", 0.7418, 0.3069, 0.4357], ["O", 0.993, 0.5779, 0.848], ["O", 0.8321, 0.165, 0.9054], ["O", 0.2366, 0.2012, 0.8977], ["O", 0.8922, 0.4267, 0.768], ["O", 0.3388, 0.4612, 0.8831], ["O", 0.9912, 0.4531, 0.4535], ["O", 0.1285, 0.5356, 0.6096], ["N", 0.3103, 0.13, 0.2149], ["O", 0.3233, 0.8151, 0.3045], ["N", 0.6294, 0.9371, 0.8679], ["P", 0.2608, 0.659, 0.2785], ["P", 0.2766, 0.8115, 0.4257], ["O", 0.1593, 0.0201, 0.689], ["O", 0.9158, 0.2455, 0.4039], ["N", 0.1298, 0.5548, 0.3095], ["P", 0.3432, 0.4874, 0.5036], ["O", 0.2915, 0.0045, 0.8896], ["P", 0.7995, 0.0466, 0.8715], ["P", 0.6378, 0.6883, 0.5378], ["P", 0.1545, 0.1741, 0.7917], ["O", 0.6628, 0.0061, 0.6536], ["P", 0.5608, 0.7644, 0.8542], ["O", 0.0817, 0.122, 0.5136], ["P", 0.5282, 0.6877, 0.7472], ["N", 0.3337, 0.0446, 0.2138], ["O", 0.6097, 0.1567, 0.7036], ["O", 0.1026, 0.7101, 0.4402], ["O", 0.2762, 0.4939, 0.459], ["P", 0.8572, 0.1697, 0.5401], ["P", 0.307, 0.1382, 0.8631], ["O", 0.5497, 0.217, 0.3755], ["O", 0.255, 0.6699, 0.2251], ["O", 0.957, 0.2865, 0.3133], ["O", 0.0351, 0.4624, 0.69], ["P", 0.338, 0.0873, 0.4654], ["O", 0.5957, 0.4299, 0.4301], ["P", 0.6908, 0.9241, 0.4784], ["O", 0.1225, 0.8687, 0.2996], ["O", 0.8125, 0.4546, 0.5748], ["N", 0.1497, 0.6287, 0.5222], ["P", 0.8858, 0.1159, 0.7673], ["O", 0.5948, 0.8479, 0.2531], ["O", 0.721, 0.9108, 0.4216], ["P", 0.578, 0.3207, 0.8225], ["O", 0.7118, 0.5946, 0.5358], ["P", 0.8539, 0.6031, 0.5509], ["O", 0.5739, 0.2221, 0.7806], ["O", 0.4161, 0.2088, 0.7128], ["O", 0.8282, 0.9039, 0.6666], ["O", 0.3356, 0.3426, 0.5161], ["O", 0.9888, 0.3051, 0.5352], ["O", 0.9536, 0.7214, 0.5796], ["O", 0.5077, 0.5922, 0.5037], ["O", 0.813, 0.0768, 0.489], ["O", 0.7591, 0.0114, 0.7368], ["P", 0.5902, 0.0982, 0.6485], ["P", 0.2548, 0.9018, 0.3226], ["P", 0.2867, 0.3127, 0.6349], ["O", 0.3036, 0.1062, 0.5209], ["O", 0.4684, 0.3209, 0.3069], ["O", 0.873, 0.4331, 0.2704], ["P", 0.5532, 0.7337, 0.2881], ["O", 0.3484, 0.7595, 0.5862], ["N", 0.4726, 0.2488, 0.8636], ["P", 0.6508, 0.9325, 0.3734], ["O", 0.8281, 0.6057, 0.7891], ["N", 0.1384, 0.2783, 0.8252], ["O", 0.2428, 0.8835, 0.3801], ["O", 0.8228, 0.0729, 0.5812], ["O", 0.2216, 0.2436, 0.74], ["P", 0.4792, 0.1215, 0.7371], ["H", 0.7036, 0.6522, 0.2766], ["H", 0.8507, 0.5861, 0.2652], ["H", 0.9303, 0.7451, 0.2781], ["H", 0.7057, 0.2931, 0.2816], ["H", 0.9885, 0.2568, 0.9084], ["H", 0.2106, 0.9188, 0.8782], ["H", 0.5607, 0.971, 0.8745], ["H", 0.3597, 0.6106, 0.8786]]}, "structure_after_r2scan": {"lattice_angstrom": [[11.0, 0.0, 0.0], [-5.5, 9.526, 0.0], [0.0, 0.0, 27.267]], "sites_fractional": [["Mo", 0.1407, 0.6595, 0.0646], ["S", 0.8076, 0.3262, 0.0067], ["S", 0.8067, 0.3255, 0.121], ["Mo", 0.3061, 0.9922, 0.0639], ["S", 0.9737, 0.6587, 0.0072], ["S", 0.9726, 0.6585, 0.1214], ["Mo", 0.1402, 0.1592, 0.0642], ["S", 0.8058, 0.8256, 0.0071], ["S", 0.8061, 0.8252, 0.1216], ["Mo", 0.3063, 0.493, 0.0644], ["S", 0.9721, 0.1572, 0.008], ["S", 0.9734, 0.1591, 0.1217], ["Mo", 0.4729, 0.8253, 0.0646], ["S", 0.1404, 0.4934, 0.0074], ["S", 0.1397, 0.4922, 0.1216], ["Mo", 0.4728, 0.3253, 0.0638], ["S", 0.1391, 0.9919, 0.0069], ["S", 0.1387, 0.9911, 0.1206], ["Mo", 0.64, 0.6593, 0.0643], ["S", 0.306, 0.3264, 0.0072], ["S", 0.3069, 0.326, 0.1212], ["Mo", 0.8056, 0.992, 0.0646], ["S", 0.4732, 0.6594, 0.0072], ["S", 0.473, 0.6591, 0.1217], ["Mo", 0.641, 0.1593, 0.0635], ["S", 0.3067, 0.8253, 0.0071], ["S", 0.3068, 0.8266, 0.1215], ["Mo", 0.8062, 0.4923, 0.064], ["S", 0.473, 0.1588, 0.0065], ["S", 0.4748, 0.1594, 0.1201], ["Mo", 0.9721, 0.8245, 0.0641], ["S", 0.6398, 0.4927, 0.007], ["S", 0.6395, 0.4918, 0.1211], ["Mo", 0.9735, 0.3254, 0.0641], ["S", 0.6396, 0.9913, 0.0071], ["S", 0.6396, 0.993, 0.1215], ["O", 0.4168, 0.4283, 0.633], ["P", 0.2657, 0.6357, 0.5687], ["O", 0.6614, 0.4708, 0.7035], ["P", 0.0531, 0.3967, 0.633], ["O", 0.861, 0.9552, 0.8657], ["O", 0.5355, 0.1818, 0.4606], ["O", 0.6379, 0.8151, 0.3458], ["O", 0.5731, 0.9083, 0.4943], ["O", 0.72, 0.3787, 0.8331], ["P", 0.9472, 0.1796, 0.3521], ["O", 0.8153, 0.1255, 0.8145], ["P", 0.8611, 0.5029, 0.8074], ["O", 0.4464, 0.0358, 0.6238], ["P", 0.7015, 0.305, 0.5708], ["O", 0.0805, 0.3046, 0.9142], ["P", 0.0234, 0.4202, 0.7455], ["O", 0.0261, 0.1074, 0.3513], ["O", 0.6276, 0.7297, 0.5852], ["N", 0.2155, 0.0802, 0.81], ["O", 0.2454, 0.2013, 0.5868], ["O", 0.3981, 0.0632, 0.3224], ["O", 0.3179, 0.5276, 0.5521], ["O", 0.7575, 0.8319, 0.5025], ["P", 0.9247, 0.3813, 0.411], ["P", 0.5197, 0.2216, 0.3199], ["O", 0.9778, 0.0527, 0.7701], ["O", 0.5406, 0.9609, 0.3863], ["O", 0.9464, 0.2494, 0.7383], ["O", 0.5078, 0.7674, 0.7884], ["O", 0.7049, 0.2374, 0.6229], ["O", 0.874, 0.6944, 0.2628], ["P", 0.1921, 0.3139, 0.8778], ["O", 0.5482, 0.4255, 0.7894], ["O", 0.3902, 0.704, 0.8728], ["O", 0.556, 0.7894, 0.6998], ["O", 0.1336, 0.4885, 0.7811], ["N", 0.9385, 0.4666, 0.3646], ["O", 0.3097, 0.1429, 0.4214], ["P", 0.6294, 0.306, 0.4239], ["P", 0.993, 0.4514, 0.3111], ["O", 0.6243, 0.2104, 0.2841], ["O", 0.7801, 0.0804, 0.3485], ["O", 0.4187, 0.6553, 0.2972], ["O", 0.571, 0.2976, 0.5572], ["P", 0.7022, 0.9156, 0.6831], ["P", 0.6628, 0.5349, 0.7498], ["O", 0.3333, 0.9424, 0.4628], ["P", 0.0675, 0.6041, 0.4847], ["O", 0.7608, 0.2371, 0.5355], ["P", 0.2469, 0.201, 0.5282], ["O", 0.9187, 0.5799, 0.5003], ["O", 0.3743, 0.9558, 0.7462], ["O", 0.6442, 0.6658, 0.7534], ["O", 0.1443, 0.3164, 0.6418], ["O", 0.6346, 0.6534, 0.282], ["O", 0.3834, 0.545, 0.7318], ["P", 0.2398, 0.1501, 0.6938], ["O", 0.7749, 0.3076, 0.435], ["O", 0.9719, 0.5776, 0.8425], ["O", 0.8172, 0.1466, 0.9057], ["O", 0.2246, 0.1884, 0.8967], ["O", 0.884, 0.427, 0.7614], ["O", 0.3243, 0.4489, 0.8831], ["O", 0.0238, 0.4645, 0.4545], ["O", 0.1686, 0.5472, 0.6141], ["N", 0.2823, 0.1454, 0.2219], ["O", 0.3431, 0.8251, 0.3043], ["N", 0.6129, 0.9245, 0.866], ["P", 0.2899, 0.6732, 0.279], ["P", 0.2858, 0.8117, 0.4244], ["O", 0.1381, 0.003, 0.6868], ["O", 0.96, 0.2606, 0.4034], ["N", 0.1554, 0.5599, 0.307], ["P", 0.3699, 0.5008, 0.5017], ["O", 0.2819, 0.9951, 0.8887], ["P", 0.7839, 0.0315, 0.8701], ["P", 0.6598, 0.7001, 0.5371], ["P", 0.1402, 0.1602, 0.7903], ["O", 0.6541, 0.9992, 0.6496], ["P", 0.5405, 0.7525, 0.8507], ["O", 0.1094, 0.1407, 0.5062], ["P", 0.5042, 0.6791, 0.7438], ["N", 0.3289, 0.0778, 0.2203], ["O", 0.5955, 0.1438, 0.7007], ["O", 0.1163, 0.721, 0.4452], ["O", 0.3024, 0.5084, 0.4572], ["P", 0.8823, 0.1866, 0.5422], ["P", 0.2946, 0.1265, 0.8614], ["O", 0.5954, 0.2373, 0.3719], ["O", 0.2785, 0.678, 0.2253], ["O", 0.978, 0.2929, 0.312], ["O", 0.0546, 0.4628, 0.6913], ["P", 0.3671, 0.0983, 0.4608], ["O", 0.6365, 0.4394, 0.4316], ["P", 0.714, 0.9415, 0.481], ["O", 0.1482, 0.8856, 0.2947], ["O", 0.8236, 0.4646, 0.5805], ["N", 0.1681, 0.6332, 0.5262], ["P", 0.8729, 0.1079, 0.7664], ["O", 0.6216, 0.8751, 0.2561], ["O", 0.7402, 0.9311, 0.4233], ["P", 0.5605, 0.3064, 0.8175], ["O", 0.7368, 0.6096, 0.5351], ["P", 0.8728, 0.6103, 0.5531], ["O", 0.5537, 0.2006, 0.778], ["O", 0.3968, 0.1875, 0.7102], ["O", 0.8123, 0.8907, 0.6673], ["O", 0.3639, 0.3564, 0.5136], ["O", 0.0173, 0.3196, 0.537], ["O", 0.9772, 0.73, 0.58], ["O", 0.5343, 0.6066, 0.5008], ["O", 0.8391, 0.093, 0.4914], ["O", 0.7461, 0.0072, 0.7348], ["P", 0.5845, 0.0943, 0.645], ["P", 0.2713, 0.91, 0.3224], ["P", 0.2806, 0.3015, 0.6336], ["O", 0.3275, 0.1181, 0.5153], ["O", 0.4764, 0.3236, 0.3103], ["O", 0.8974, 0.4464, 0.2715], ["P", 0.5844, 0.7581, 0.2894], ["O", 0.3782, 0.7696, 0.586], ["N", 0.4593, 0.2395, 0.8603], ["P", 0.6622, 0.9452, 0.3763], ["O", 0.8038, 0.5935, 0.7817], ["N", 0.1258, 0.264, 0.8245], ["O", 0.2381, 0.8729, 0.3782], ["O", 0.8484, 0.092, 0.5841], ["O", 0.2065, 0.2278, 0.7381], ["P", 0.4619, 0.1019, 0.7337], ["H", 0.739, 0.6803, 0.276], ["H", 0.8771, 0.6076, 0.2659], ["H", 0.9624, 0.7676, 0.2767], ["H", 0.7133, 0.2985, 0.2779], ["H", 0.975, 0.2391, 0.9086], ["H", 0.2048, 0.907, 0.8769], ["H", 0.5466, 0.9615, 0.8732], ["H", 0.3429, 0.5991, 0.8775]]}, "definitions": "The barrier for holes is the channel's valence edge less the insulator's, and that for electrons is the insulator's conduction edge less the channel's. By our own rule, the glass's valence edge passes over one filled level for every 20 anions, which in oxides usually puts it 0.2 to 0.7 eV under the highest, and with nitrogen can put it further. Its conduction edge passes over up to as many empty levels that are spread over fewer than ten atoms.", "notes_on_the_results": {"why_null": "Most of this design's stacks have no gap, so charge can cross their interfaces and pin the line-up. The mean barriers are left null, as are those of each stack with no gap."}, "run_times": ["r²SCAN and HSE06 on the channel in our DFT code, 2 runs (3 to 12 atoms): 8 to 30 s each on 16 vCPUs (AMD EPYC, Intel Xeon).", "melt, quench and vibrations of the glass with PET-MAD, 6 runs (115 atoms): 1,892 to 2,780 s each on 4 vCPUs (AMD EPYC).", "r²SCAN relaxation of the glass in our DFT code, 4 runs (115 atoms): 360 to 850 s each on 16 vCPUs (AMD EPYC, Intel Xeon).", "levels of the glass in our DFT code, once with HSE06 and twice with dielectric-dependent PBE0, 4 runs (115 atoms): 270 to 405 s each on 16 vCPUs (AMD EPYC).", "r²SCAN relaxation of the glass in our DFT code, with no result, 2 runs: 661 to 1,967 s each on 16 vCPUs (AMD EPYC).", "melt and quench of the film with PET-MAD, 16 runs (137 atoms): 954 to 2,561 s each on 4 vCPUs (AMD EPYC, Intel Xeon).", "relaxation of the sheet on the film with PET-MAD and D3, 16 runs (173 atoms): 569 to 816 s each on 4 vCPUs (AMD EPYC).", "r²SCAN+rVV10 relaxation of the stack in our DFT code, 16 runs (173 atoms): 70 to 200 s each on 16 vCPUs (AMD EPYC, Intel Xeon)."]}